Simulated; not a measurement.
{"formula": "Y2Sc2Si2C", "space_group": "I4/mmm", "property": "Bader charges", "method": {"name": "r²SCAN, with Bader's analysis of the density", "program": "our DFT code", "known_error": "In our tests on over 100 crystals, our DFT code's and VASP's mean charges of an element differed by 0.01 e in the median, and by about 0.3 e at most, in perchlorates, where our DFT code's match a calculation with all the electrons."}, "notes": ["A Bader charge is not an oxidation state: in a salt it's usually smaller, and in an alloy it also counts how the atoms share the space.", "Our own script averages the atoms' charges, and gives any maximum of the density on a bond between two like atoms of a non-metal or metalloid to those atoms.", "Electrons between the atoms, as in an electride, count as an atom's unless the density has a maximum there."], "structure": {"cell": {"a": 4.381, "c": 14.994}, "sites": [["Y", "4e", 0, 0, 0.1658], ["Sc", "4c", 0, 0.5, 0], ["Si", "4e", 0, 0, 0.3677], ["C", "2a", 0, 0, 0]], "relaxed_in": "r²SCAN", "starting_structure": "a calculated one from the Alexandria database"}, "values": {"mean_charges_e": {"Y": 1.72, "Sc": 1.6, "Si": -2.22, "C": -2.2}, "mean_basin_volumes_Å3": {"Y": 17.0, "Sc": 10.5, "Si": 36.4, "C": 16.1}}, "ground_state": {"method": "r²SCAN", "program": "our DFT code", "energy_above_hull_meV_per_atom": 0, "magnetic_order": "none"}, "run_times": {"this_property": ["Our DFT code, r²SCAN single point with Bader charges (7 atoms, 800 k-points): 13 s on 4 vCPUs (AMD EPYC)."]}}